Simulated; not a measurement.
{"formula": "Ta3Nb2Ru", "space_group": "Imma", "property": "relaxed structure and formation energy", "method": {"name": "r²SCAN", "program": "dft", "known_error": "On alloys and other crystals with few anions or none in our tests, it missed measured formation enthalpies by 0.05 eV per atom and volumes by 1.5% on average. Its competing phases and elements may have used any of our builds. Put on one zero, their energies agreed within 0.13 meV per atom in nine of ten, but about one magnetic run in fifty ended in another state."}, "notes": ["A learned potential took the relaxation's first steps, and DFT finished it. No distortion of lower symmetry was looked for, except any that an order of spins or orbitals brings, so the crystal may be unstable against one.", "The values with spin–orbit coupling rest on a further run, with no atom moved. All the others leave it out.", "The hull is built from a list of measured and predicted phases of these elements, in the same method. Most of those were relaxed by a learned potential and then loosely by DFT, which in a few left the potential's cell as it was.", "In our tests the cohesive energies of 22 transition metals missed by 0.4 eV per atom on average, and a compound carries its elements' errors in proportion.", "The states at the Fermi level are averaged over about 0.1 eV.", "A label such as Ta1 counts that element's sites, in the structure's order.", "The formation energy is relative to bcc Ta, bcc Nb and hcp Ru.", "Our list of phases has no other structure of this formula, so none was compared."], "values": {"formation_energy_eV_per_atom": -0.213, "energy_above_hull_meV_per_atom": 14, "cohesive_energy_eV_per_atom": 7.38, "band_gap_eV": 0.0, "states_at_fermi_level_per_eV_per_atom": 0.77, "unenhanced_sommerfeld_coefficient_mJ_per_K2_per_mol_of_atoms": 1.81, "density_g_per_cm3": 13.42, "volume_Å3_per_atom": 17.11, "magnetic_order": "none", "formation_energy_with_spin_orbit_eV_per_atom": -0.218, "band_gap_with_spin_orbit_eV": 0.0, "states_at_fermi_level_with_spin_orbit_per_eV_per_atom": 0.77, "dimensions_of_bonding": 3, "is_polar": false, "nearest_neighbours_Å": {"Ta–Ru": 2.74, "Ta–Nb": 2.8}, "neighbours": {"Ta1": "6 Nb at 2.82 Å, 2 Ru at 2.82 Å and 6 Ta (4 at 3.26 and 2 at 3.27 Å)", "Ta2": "3 Ru (1 at 2.74 and 2 at 2.79 Å), 5 Nb at 2.80 to 2.86 Å and 6 Ta at 3.18 to 3.37 Å", "Nb1": "8 Ta (2 at 2.81, 4 at 2.82 and 2 at 2.86 Å), 4 Nb (2 at 3.24 and 2 at 3.27 Å) and 2 Ru at 3.25 Å", "Nb2": "8 Ta (2 at 2.80, 2 at 2.82 and 4 at 2.84 Å), 4 Nb (2 at 3.22 and 2 at 3.24 Å) and 2 Ru at 3.27 Å", "Ru": "8 Ta (2 at 2.74, 4 at 2.79 and 2 at 2.82 Å), 2 Ru at 3.21 Å and 4 Nb (2 at 3.25 and 2 at 3.27 Å)"}, "lowest_mixture_of_other_formulas": [{"formula": "Ta2Nb2Ru", "space_group": "I4/mmm", "share_of_atoms": 0.417, "formation_energy_eV_per_atom": -0.254, "structure_is_from": "Alexandria"}, {"formula": "Ta4NbRu", "space_group": "Cmmm", "share_of_atoms": 0.333, "formation_energy_eV_per_atom": -0.239, "structure_is_by_analogy": true}, {"formula": "Ta4Nb4Ru", "space_group": "I4/mmm", "share_of_atoms": 0.25, "formation_energy_eV_per_atom": -0.165, "structure_is_from": "Alexandria"}], "energy_above_that_mixture_meV_per_atom": 14}, "structure": {"cell": {"a": 4.583, "b": 6.541, "c": 13.696}, "sites": [["Ta", "4a", 0, 0, 0], ["Ta", "8h", 0, 0.0072, 0.331], ["Nb", "4e", 0, 0.25, 0.5005], ["Nb", "4e", 0, 0.25, 0.8324], ["Ru", "4e", 0, 0.25, 0.1682]], "relaxed_in": "r²SCAN", "before_relaxation": {"source": "a calculated one from the Open Quantum Materials Database", "space_group": "Imma", "cell": {"a": 4.609, "b": 6.553, "c": 13.78}, "sites": [["Ta", "4a", 0, 0, 0], ["Ta", "8h", 0, 0.0067, 0.331], ["Nb", "4e", 0, 0.25, 0.5007], ["Nb", "4e", 0, 0.25, 0.8328], ["Ru", "4e", 0, 0.25, 0.1677]]}}, "notes_on_the_results": {"notes": ["The relaxed crystal is itself among the listed phases, one from OQMD.", "No lower state came from starting with parallel or opposed spins."]}, "run_times": {"relaxation_and_ground_state": ["The learned potential PET-MAD, first guess at the structure, which DFT may not use (12 atoms): 10 s on 4 vCPUs (AMD EPYC).", "r²SCAN single point, 16 runs (12 atoms): from 13 s (160 k-points, light settings) to 79 s (160 k-points, spin-polarised, light settings) on 4 vCPUs, summing to 6.3 min.", "r²SCAN single point, 4 runs: from 11 s (12 atoms, 480 k-points) to 31 s (12 atoms, 160 k-points, spin-polarised, light settings) on 16 vCPUs, summing to 86 s.", "r²SCAN relaxation (12 atoms, 192 k-points, 6 steps): 33 s on 4 vCPUs (Intel Xeon 6975P-C).", "r²SCAN single point with band energies (12 atoms, 240 k-points, bands at 193 k-points): 20 s on 16 vCPUs (Intel Xeon).", "r²SCAN single point with density of states (12 atoms, 135 k-points, 1,080-point k-mesh for the density of states): 33 s on 4 vCPUs (Intel Xeon Platinum 8488C).", "r²SCAN+SOC single point with density of states (12 atoms, 135 k-points, 1,080-point k-mesh for the density of states): 4 s on one H100 GPU.", "Together these used 58 vCPU-minutes and 4 s of an H100."]}}